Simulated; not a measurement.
{"film": "Ni", "face": "Ni(111)", "precursor": "NiCl2", "co_reactants": ["chd"], "abbreviations": {"chd": "1,3-cyclohexadiene, C6H8", "C6H6": "benzene, C6H6"}, "about": "A calculated cycle of thermal atomic layer deposition (ALD), in growth on one face of the film itself, so it says nothing of nucleation on another material. Its values are calculated, and use a measurement only where they say so. The precursor and the process may never have been tried, and volatility wasn't calculated. * marks an adsorbed species, (g) a gas and (s) a solid. Formulas show which atoms are joined, and no multiple bonds.", "caveat": "In rev-vdW-DF2's tests of this slab with Cl, CO and an adatom, a finer k-mesh than the energies' moved an energy of adsorption by up to 0.01 eV (0.8%), a wider cell (where the site was the same) by 0.007 eV (0.4%), and more held layers by 0.01 eV (0.6%), where the percentages are of those energies' mean size. r²SCAN+rVV10 makes the clean slab a stronger magnet than rev-vdW-DF2 does (0.81 μB an atom against 0.65), and can stand apart on it: counted from CH₄ and H₂, it puts a C atom 0.48 eV higher, against at most 0.13 on the pure metals without spin.", "series": ["Thermal ALD on Ni(111) with chd, in which the metal's precursor changes", "Thermal ALD on Ni(111) from NiCl2, in which the co-reactant changes", "Thermal ALD from NiCl2 and chd, in which the film or its face changes"], "conditions": "NiCl2 at 10 Pa for 2 s, then chd at 100 Pa for 10 s, each followed by 5 s in vacuum. Single NiCl2 units are in equilibrium with larger molecules, which are taken to land as such units with no barrier.", "method": {"slab": "The slab was cut from the crystal at rev-vdW-DF2's lattice (a = 3.497 Å), and is 6.1 Å thick, with its lowest 50% of atoms held. It's a magnet in rev-vdW-DF2, with up to 0.7 μB on an atom, and the learned potentials that proposed its structures take no spin.", "dft": "Plane-wave PAW DFT in our DFT code. Each adsorbed fragment and each step was calculated alone on a slab about 11 to 14 Å wide. Learned potentials proposed poses and paths, and rev-vdW-DF2 gave the structures and the adsorbates' harmonic vibrations. r²SCAN+rVV10, optB88-vdW and RPBE are single points on those. optB88-vdW is close kin to rev-vdW-DF2, so their agreement shows little. RPBE has no dispersion, and can leave a molecule unbound on those structures, which acts as a false barrier to its landing, so its kinetics means little for bulky precursors.", "network": "The steps were listed by rule: the loss of each ligand, the scissions of small fragments, chosen transfers of H and of ligands, and the ways to volatile products. A step outside that list may be faster. A metal complex or silane that any of our cycles doses is taken only in the pose in which it lands, even where a step makes it on the face. Some have a form that is lower by 0.2 to about 2 eV, so such a step can be far too slow. A larger ligand breaks down only by the one or two routes that a rough search with the learned potential PET-MAD found easiest, and takes H in one order. That choice matters: for one Ru precursor, adding other cycles' carbon fragments cut the growth 7 to 600 times, and the precursor's own deposition thousands of times.", "rates": "Harmonic transition-state theory, on the adsorbates' own modes less a saddle's lowest, with those under 50 cm⁻¹ raised to that, and ideal gases with their full entropy. There's no tunnelling, and equivalent paths count once. Diffusion and a molecule's landing in its adsorbed state are assumed to have no barrier. An atom joins or leaves a solid, with no barrier, as a bare adatom. On a flat face a lone one usually lies well above the solid, so the last ligand may leave more easily at a real step or island. A metal atom can also do so with one of the face's O, as at a kink, and in a further run with one halogen. Either can give etching, which may or may not be real. Where DFT's layers of a compound film's own elements, or of Al or Zn, gather into islands, atoms also pass straight between those and the solids, which can speed etching as well as growth, though a step's values are a lone adatom's. Other atoms first have to leave theirs.", "simulation": "Our own mean-field rate equations, with 15 sites a nm² and nothing fitted to measurements, ran from the clean face for up to 100 cycles. Residues can go on building up for thousands, so even a growth that isn't marked as still changing may later fall, or stop. By-products never return, one with a metal, Si or B but no C or H leaves no faster than its vapour pressure in that functional allows (where it isn't also a reactant, and the calculated solids and 100 Pa of O2 can make it up; RPBE's is often many powers of ten above the others', and can give false etching), and the face keeps its structure. In a cycle, residues stay on top and block the face, and a solid that their chemical potentials favour is only noted. The precursor was also run by itself, on the steps that all its cycles on this face share, and once more with its metal's carbides, nitrides, oxides and phosphides free to grow and one atomic layer of the film within reach. Any carbon of its own can also become graphite, with no barrier, in a third such run, and in no other. In those three its own O, and its N except on a nitride, are crowded as its other fragments are. No other solid has a surface of its own, so the model can miss the growth of an oxide that ends a real window. The cycles ended sooner only where they repeated exactly, or were very slow to integrate. Any others are marked as still changing if their deposit varied by over 5% plus 0.005 atoms a nm² in the last 30, unless they swing. A swing's mean can depend on the time steps. Bare foreign adatoms that are under 1e-20 a site name no solid, unless the face also holds islands of them, or bare carbon chains.", "crowding": "A fragment's binding weakens as in DFT's layers of it, or of one with the same two or more atoms other than H, and steeply beyond the densest, which a small cell can make too sharp for a large ligand. Any other, and NH3, is raised by the layer's spreading pressure times its van der Waals footprint, and if it's volatile by at most its binding. Any attraction in DFT's layers is left out, unless single atoms gather into islands. A gas with a calculated vapour pressure counts as volatile above 1e-4 Pa, a sharp switch that can itself start or stop the growth. Only this cycle's own layers lend their curves, so another cycle on this face may crowd the same fragment differently. A molecule that may lie on top of the layer takes almost no room, so one that evaporates slowly can pile up past a layer. A metal complex's saddle is raised as its reactants are, and any other by the mean of its two sides. There are no hydrogen bonds between unlike species, so NH3 and H2O are hindered too much. In 5678 of our rev-vdW-DF2 calculations of a fragment or a saddle in a layer of another, made after this rule was chosen, the mean rise was 0.52 eV, and 0.80 eV by this rule, whose mean error was 0.50 eV (77% of the rises' mean size). 40% of those layers were of O, CO, Cl or F, and 75% on pure metals. A full layer can jam, since a step's products need their whole size in it, which can give a false lack of growth. Growth can be very sensitive to those sizes: making one residue 7% smaller cut one cycle's a hundredfold, and giving fragments that differ only in H their own sizes, in place of one, moved some onsets by over 200 K, in several functionals alike. The model also assumes that H crowds only H, that bare metal atoms crowd only each other, that a co-reactant's own O, N, halogen, Si, B, Al or Zn species crowd only each other (but for O beside a halide or oxide precursor), and that all the rest crowd each other. In DFT's layers those groups do crowd each other. The assumption stands in for a real layer's defects and for reactions on top of it, so the groups' amounts can add up to more than a real face holds. One further run has a single group. Where a layer was calculated in two cells, and its lone fragment binds more strongly in the wider one than in the narrower, that gain is left out, as is any smaller repulsion."}, "checks_against_measurements": ["This model missed our pass mark against published processes (70% of each outcome right, and temperatures within 50 K, better than guessing their median and 75% in order). So did an earlier version, whose cases guided its changes. It ran at its own doses, on flat faces, and is fitted to no case, but wasn't built blind to any. Growth counted, self-limited or not, at any temperature that the paper tried, unless one foreign solid stayed favoured. The figures are rev-vdW-DF2's. Its new cases are too few for a pass. Of 6 processes that grew the metal, it grew it in 3, but all of those are just old cases with one more dose. In 6 that grew an oxide or a nitride, it grew no metal, but nothing else either. For 7 precursors, its temperatures of decomposition were a mean 219 K from the published ones (42% of the absolute temperature; +162 K with its sign), or 120 K (23%; +40 K) if their carbon can become graphite, against 85 K for guessing their median. Many of the published ones are only upper bounds, and one is disputed. On the old cases, which are no test of the changes, it grew the metal in 19 of the 24 that did (RPBE in 4, and rev-vdW-DF2 in 2 if every adsorbate crowds every other), and wrongly in 3 of the 11 that didn't. It was off by 78 K (16%; +58 K) in 18 lowest reported temperatures of growth, against 47 K for guessing, and by 267 K (50%; +255 K) in 8 of decomposition, or 126 K (24%; +37 K) with graphite, against 86 K. Temperatures outside 50 to 650 °C count as those ends, and without graphite 9 of the 15 precursors didn't decompose below 650 °C. Most of the processes that grew the metal burn the ligands of Ru, Rh or Ir, and none confirms the model's growth from a chloride, or of a silicide or an aluminide.", "The model also missed our pass mark on published processes for Co, Cu, Ni, Pt, W and four nitrides, with no silicide or aluminide among them. They were listed beforehand, but the model was then changed after runs on closely related cycles, and a few weren't calculated. In rev-vdW-DF2 it grew the metal in 13 of 15 that did (7 if every adsorbate crowds every other, and 4 in RPBE), though two of those were only a Cu precursor's own decomposition. The count stayed at 13 until more of nitrogen's steps were added, which made it 14, but that came after these results had been seen, so the gain is no test. It grew the metal in just 2 of 12 more that had been set aside as poorer tests. It grew a conducting nitride in 2 of 10 that did, and only from 450 °C. Of 28 that gave an oxide, another nitride or nothing, it wrongly grew the conductor in 11 (4 with that crowding), and nothing in 14. With O₂ or O₃ as the only co-reactant, all 12 processes of Co, Cu, Ni and W really gave oxides, but it gave the metal in 7. It was off by a mean 122 K (23% of the absolute temperature; +89 K with its sign) in 11 lowest reported temperatures of growth, most of all on the nitrides, against 79 K for guessing their median. In 11 temperatures of decomposition, many only bounds and none on Cu or Ni, it was off by 264 K (51%; +264 K), or 135 K (26%; +84 K) with graphite, against 66 K. Those figures count as 650 °C the 2 that didn't grow below that, and the 7 that didn't decompose (1 with graphite).", "Against the tabulated enthalpies of 26 whole reactions of 12 precursors (halides, carbonyls and RuO₄), for each molecule of precursor, the mean absolute error was 1.57 eV (47% of the mean size) in rev-vdW-DF2, 1.59 (47%) in r²SCAN+rVV10, 1.94 (57%) in optB88-vdW and 1.76 (52%) in RPBE. Every one was too far uphill in every method, so the methods' spread doesn't show this error. VASP repeated three of them in all but RPBE, and was a further 0.05 to 0.36 eV uphill (2% to 13% of the error). In rev-vdW-DF2, 93 differences between them of over 0.3 eV (5.1 on average) were 15% off, and 95% had the right sign. So rev-vdW-DF2 missed our pass mark (0.5 eV and 15%). For 3 that burn two precursors' ligands, the mean absolute error was 5.53 eV (8.9% of the mean size) in rev-vdW-DF2, 4.46 (7.1%) in r²SCAN+rVV10, 5.67 (9.1%) in optB88-vdW and 4.88 (7.8%) in RPBE. So rev-vdW-DF2 missed our pass mark (the same).", "Against 15 barriers of small molecules on Ru, Rh, Ir and NiAl, derived from measurements (three are those of functionals that match molecular beams, one of them RPBE), the mean absolute error was 0.41 eV (46% of the mean size) in rev-vdW-DF2, 0.50 (55%) in r²SCAN+rVV10, 0.35 (39%) in optB88-vdW and 0.16 (18%) in RPBE. On average rev-vdW-DF2 put the 7 from the gas 0.56 eV (77%) too low, the 5 splittings on the surface 0.29 eV (31%) too low and the 3 recombinations 0.28 eV (22%) too high. In rev-vdW-DF2, 29 differences between them of over 0.2 eV (0.87 on average) were 58% off, and 86% had the right sign. So rev-vdW-DF2 missed our pass mark (0.2 eV and 25%, with differences under 50% off and 85% right in sign). RPBE met it. Trends between faces are barely tested. No measured case had a halogen, a precursor or a large ligand, or was on Mo or a silicide.", "Against 9 binding energies of H, O and small molecules on Ru, Rh and Ir, derived from measurements, the mean absolute error was 0.33 eV (29% of the mean size) in rev-vdW-DF2, 0.49 (43%) in r²SCAN+rVV10, 0.33 (29%) in optB88-vdW and 0.29 (25%) in RPBE. In rev-vdW-DF2, all of them were too strong. RPBE's error is mostly that of NH₃ and two alkanes, which it binds too weakly or not at all. In rev-vdW-DF2, 7 differences between them of over 0.2 eV (0.61 on average) were 25% off, and 100% had the right sign. So rev-vdW-DF2 missed our pass mark (0.2 eV and 25%, with differences under 50% off and 85% right in sign). Trends between faces are barely tested. No measured case had a halogen, a precursor or a large ligand, or was on Mo or a compound."], "this_network": {"fragments": 46, "steps": {"with a saddle": 55, "with an estimated top": 2, "dropped, since a fragment of theirs falls apart by itself": 1}, "layers": 7}, "how_steps_are_given": "Each functional's list is the reaction energy and the barrier (electronic, in eV), and log10 of the rate constant per second at 200, 300 and 400 °C. All are for the bare face, and count from reactants that lie apart, so crowding changes them. A rate is the constant times each reactant's coverage, and a landing's is for one site at its dose's pressure. The bonds and the prefactor are rev-vdW-DF2's, and the prefactor goes with the electronic barrier at 300 °C. The lists of fastest steps rank only scissions, chosen transfers and desorption, and not additions or most other reverse steps, which may be faster.", "cycle": {"simulation": "rev-vdW-DF2's at 200 °C", "outcome": "self-limited growth", "its last cycle's balance for each Ni atom, to two figures, without traces but with side reactions, which an endless supply of gas can make huge": "0.38 [NiCl2]2(g) + 0.24 NiCl2(g) + 8.9e+06 chd(g) → Ni(s) + 4.3 cyclo[CH2CH2CH2CH2CHCH](g) + 8.9e+06 C6H6(g) + 8.9e+06 H2(g) + 2 HCl(g)", "route": "One closed route along that cycle's net flows, for one unit of Ni. Others run beside it, so its net reaction needn't be the balance.", "net": {"reaction": "1/2 [NiCl2]2(g) + chd(g) → Ni(s) + C6H6(g) + 2 HCl(g)", "electronic energy, and free energy at 200, 300 and 400 °C with each gas at 1 bar, in eV": {"rev-vdW-DF2": [-1.08, -1.99, -2.14, -2.29], "r²SCAN+rVV10": [-0.65, -1.56, -1.71, -1.86], "optB88-vdW": [-0.97, -1.88, -2.03, -2.19], "RPBE": [-0.89, -1.8, -1.95, -2.1]}, "agreement": "The functionals agree on the sign at 300 °C, where they differ by up to 0.43 eV, or 22% of its mean size.", "by_other_methods": {"about": "Enthalpy at 298 K, partly from measurement. The gases and the solid's free atoms are in each method, in Gaussians, with rev-vdW-DF2's vibrations. The atoms condense by their elements' measured enthalpies of sublimation (CRC Handbook, 2000), and a compound forms from its elements in rev-vdW-DF2. It has no spin–orbit coupling, whose lowering of a heavy atom would put deposition further downhill. No rate or simulation uses it. Against the tabulated enthalpies of 12 reductions of gaseous halides and oxides by H₂, the mean absolute error was 0.46 eV (20% of the mean size) in ωB97M-V, 0.55 (23%) in ωB97M(2) and 0.35 (15%) in CCSD(T). So ωB97M-V missed our pass mark (0.5 eV and 15%). On the 26 reactions by which the slabs' methods were checked, the mean absolute error was 0.72 eV (21% of the mean size) in ωB97M-V, 0.85 (25%) in ωB97M(2) and 0.32 (9.4%) in CCSD(T). On the 3 that burn ligands, the mean absolute error was 1.68 eV (2.7% of the mean size) in ωB97M-V, 1.68 (2.7%) in ωB97M(2) and 0.32 (2.1%) in CCSD(T) (on the 1 that gave a value). No scored case had Rh or Ir. The double hybrid ωB97M(2) can break down on Ni and Co complexes: it gives 4.0 eV for Ni(CO)4 → Ni + 4 CO, over twice CCSD(T)'s 1.9. No scored case had Co.", "enthalpy_at_25_°C_eV": {"ωB97M-V": -0.81, "ωB97M(2)": -0.62}}}, "doses": [{"dose": "NiCl2", "sum": "1/2 [NiCl2]2(g) → Ni(s) + 2 Cl*", "steps": [{"step": "[NiCl2]2(g) → 2 NiCl2*", "times": "1/2", "rev-vdW-DF2": [-5.27, 0.0, 3.5, 2.4, 1.1], "r²SCAN+rVV10": [0.0], "optB88-vdW": [-5.24, 0.0, 2.2, 0.9], "RPBE": [-3.0, 0.0, 0.0, -1.1, -2.0]}, {"step": "NiCl2* → NiCl* + Cl*", "rev-vdW-DF2": [0.14, 0.32, 9.3, 9.8, 10.3], "r²SCAN+rVV10": [0.07, 0.27, 9.8, 10.3, 10.6], "optB88-vdW": [0.14, 0.32, 9.3, 9.9, 10.3], "RPBE": [0.12, 0.31, 9.4, 10.0, 10.4], "bonds_at_the_saddle": "Ni–Cl 2.81 Å", "log10_prefactor": 12.7}, {"step": "NiCl* → Ni* + Cl*", "rev-vdW-DF2": [0.01, 0.23, 9.9, 10.4, 10.7], "r²SCAN+rVV10": [-0.02, 0.14, 10.9, 11.2, 11.4], "optB88-vdW": [0.05, 0.28, 9.5, 10.0, 10.4], "RPBE": [0.12, 0.37, 8.5, 9.1, 9.6], "bonds_at_the_saddle": "Ni–Cl 2.77 Å", "log10_prefactor": 12.4}, {"step": "Ni* → Ni(s)", "reaction_energy_eV": {"rev-vdW-DF2": -1.17, "r²SCAN+rVV10": -1.26, "optB88-vdW": -1.11, "RPBE": -1.05}}]}, {"dose": "chd", "sum": "chd(g) + 2 Cl* → C6H6(g) + 2 HCl(g)", "steps": [{"step": "chd(g) → chd*", "rev-vdW-DF2": [-1.8, 0.0, 5.0, 4.9, 4.9], "r²SCAN+rVV10": [-1.96, 0.0, 5.0, 4.9, 4.9], "optB88-vdW": [-1.71, 0.0, 5.0, 4.9, 4.9], "RPBE": [-0.13, 0.0, 1.3, 1.2]}, {"step": "chd* → cyclo[CH2CHCHCHCHCH]* + H*", "rev-vdW-DF2": [-0.55, 0.15, 12.5, 12.6, 12.6], "r²SCAN+rVV10": [-0.64, 0.11, 12.8, 12.9, 12.9], "optB88-vdW": [-0.47, 0.26, 11.3, 11.6, 11.8], "RPBE": [-0.35, 0.3, 10.8, 11.2, 11.5], "bonds_at_the_saddle": "C–H 1.38 Å", "log10_prefactor": 13.8}, {"step": "cyclo[CH2CHCHCHCHCH]* → C6H6* + H*", "rev-vdW-DF2": [-0.71, 0.34, 10.5, 11.0, 11.3], "r²SCAN+rVV10": [-0.61, 0.44, 9.4, 10.1, 10.5], "optB88-vdW": [-0.66, 0.44, 9.5, 10.1, 10.6], "RPBE": [-0.56, 0.48, 9.0, 9.7, 10.3], "bonds_at_the_saddle": "C–H 1.47 Å", "log10_prefactor": 14.0}, {"step": "C6H6* → C6H6(g)", "rev-vdW-DF2": [1.79, 1.79, -2.1, 1.2, 3.5], "r²SCAN+rVV10": [1.88, 1.88, -3.1, 0.4, 2.8], "optB88-vdW": [1.63, 1.63, -0.4, 2.6, 4.7], "RPBE": [0.01, 0.01, 13.0, 13.1, 13.1], "log10_prefactor": 16.9}, {"step": "Cl* + H* → HCl*", "times": "2", "note": "Its top isn't a converged saddle, but is held where a learned potential's was.", "rev-vdW-DF2": [1.69, 1.76, -0.1], "r²SCAN+rVV10": [1.96, 2.07, -6.8, -2.8, 0.0], "optB88-vdW": [1.63, 1.68, -2.6, 0.6, 2.9], "RPBE": [1.41, 1.41, 0.2, 3.0, 5.0], "log10_prefactor": 15.4}, {"step": "HCl* → HCl(g)", "times": "2", "rev-vdW-DF2": [0.23, 0.23, 11.3, 11.6, 11.8], "r²SCAN+rVV10": [0.32, 0.32, 10.4, 10.8, 11.1], "optB88-vdW": [0.26, 0.26, 11.0, 11.4, 11.6], "RPBE": [-0.19, 0.0, 13.0, 13.1, 13.1], "log10_prefactor": 13.7}]}]}, "competing_reactions": {"fastest_steps_of_each_reactant_and_ligand": {"NiCl2*": [{"step": "NiCl2* → NiCl* + Cl*", "values": "as above"}, {"step": "NiCl2* + H* → NiCl* + HCl*", "note": "Its top is the highest of several saddles.", "rev-vdW-DF2": [1.83, 1.87, -5.4, -1.8, 0.7], "r²SCAN+rVV10": [2.04, 2.1, -7.9, -3.9, -1.1], "optB88-vdW": [1.77, 1.78, -4.5, -1.0], "RPBE": [1.53, 1.53, -1.3, 1.8, 3.9], "bonds_at_the_saddle": "Ni–Cl 3.53 Å, Cl–H 1.30 Å", "log10_prefactor": 14.6}, {"step": "NiCl2* → NiCl2(g)", "rev-vdW-DF2": [3.18, 3.18, -16.5, -10.7, -6.7], "r²SCAN+rVV10": [3.24, 3.24, -17.1, -11.3, -7.2], "optB88-vdW": [3.14, 3.14, -16.1, -10.4, -6.4], "RPBE": [1.83, 1.83, -2.2, 1.1, 3.3], "log10_prefactor": 17.2}], "chd*": [{"step": "chd* → cyclo[CH2CHCHCHCHCH]* + H*", "values": "as above"}, {"step": "chd* → chd(g)", "rev-vdW-DF2": [1.8, 1.8, -1.3, 2.0, 4.3], "r²SCAN+rVV10": [1.96, 1.96, -3.0, 0.6, 3.1], "optB88-vdW": [1.71, 1.71, -0.4, 4.9], "RPBE": [0.13, 0.13, 13.0, 13.1, 13.1], "log10_prefactor": 17.8}]}, "the_precursor_alone": {"about": "One dose and purge of the precursor on the clean face at 400 °C, in rev-vdW-DF2's simulation.", "gases_given_off_less_taken_up_per_nm2": {"NiCl2(g)": -6.2, "[NiCl2]2(g)": -0.019}, "left_on_each_nm2": {"Cl*": 7.7}, "doubt": "For its gases to leave at 400 °C, the model's crowding has to weaken their binding: Cl2's by at least 2.2 eV. On a real face they may stay, or react in another way.", "one_of_its_routes": "NiCl2(g) → Ni(s) + 2 Cl*", "steps": [{"step": "NiCl2(g) → NiCl2*", "rev-vdW-DF2": [-3.18, 0.0, 3.8, 3.8], "r²SCAN+rVV10": [-3.24, 0.0, 3.2, 3.8, 3.8], "optB88-vdW": [-3.14, 0.0, 3.5, 3.8, 3.8], "RPBE": [-1.83, 0.0, 3.9, 3.8, 3.8]}, {"step": "NiCl2* → NiCl* + Cl*", "values": "as above"}, {"step": "NiCl* → Ni* + Cl*", "values": "as above"}, {"step": "Ni* → Ni(s)", "values": "as above"}]}, "by_thermodynamics": {"about": "Each reactant's most favourable overall reaction by itself or with the film, whatever its rate, among the calculated solids and this network's gases, by rev-vdW-DF2's free energy at 300 °C.", "NiCl2": {"reaction": "NiCl2(g) → NiCl2(s)", "electronic energy, and free energy at 200, 300 and 400 °C with each gas at 1 bar, in eV": {"rev-vdW-DF2": [-2.03, -1.04, -0.84, -0.64], "r²SCAN+rVV10": [-2.61, -1.61, -1.41, -1.22], "optB88-vdW": [-2.18, -1.18, -0.99, -0.79], "RPBE": [-0.91, 0.09, 0.29, 0.48]}, "agreement": "The functionals disagree on the sign at 300 °C, where they differ by up to 1.70 eV, or 193% of its mean size."}, "chd": {"reaction": "chd(g) → 4 C(s) + 2 CH4(g)", "electronic energy, and free energy at 200, 300 and 400 °C with each gas at 1 bar, in eV": {"rev-vdW-DF2": [-2.61, -3.19, -3.29, -3.38], "r²SCAN+rVV10": [-2.76, -3.33, -3.44, -3.53], "optB88-vdW": [-2.65, -3.22, -3.32, -3.42], "RPBE": [-2.14, -2.71, -2.81, -2.91]}, "agreement": "The functionals agree on the sign at 300 °C, where they differ by up to 0.63 eV, or 20% of its mean size."}}, "decomposition_in_the_gas": {"method": "Single points in Gaussian bases in our DFT code, on PBE0-D3(BJ) structures, for the single steps that a search with the learned potential OrbMol-v2 found likeliest. Saddles have transition-state theory's rates, and bonds that break without one a ceiling, from rejoining at every collision. The rates are for 10 Pa of the vapour in 100 Pa of N2, and are forward ones alone, so less is lost where the products rejoin. Surfaces, chains and routes of several steps aren't counted, and can be far faster. Against 5 measured rates of silanes' and aluminium alkyls' eliminations at high pressure, the rates were off by a mean factor of 18.1 in ωB97M-V, 19.8 in PBE0-D3(BJ) and 86.0 in r²SCAN-D4. As free-energy barriers, in ωB97M-V, 8 differences between them of over 0.2 eV (0.68 on average) were 29% off, and 100% had the right sign. So ωB97M-V missed our pass mark (tenfold, with differences under 50% off and 85% right in sign). No transition metal's rate was checked, nor the slowing at low pressure. These rates aren't in the simulation.", "NiCl2": {"fastest_at_400_°C": "NiCl2 → NiCl + Cl", "doubts": ["These are the rates of the route through single NiCl2 alone, and neither the vapour's rate nor a ceiling on it: at 300 °C it's mostly oligomers, which may decompose far faster by themselves."], "log10 of the calculated channels' forward rate per second at 200, 300 and 400 °C": {"ωB97M-V": [-29.8, -21.9, -16.8], "PBE0-D3(BJ)": [-31.4, -23.2, -17.9], "r²SCAN-D4": [-35.1, -26.2, -20.6], "ωB97M(2)": [-28.6, -20.9, -16.0], "CCSD(T)": [-32.5, -24.1, -18.7]}, "notes_on_the_results": {"doubts": ["The splitting of Ni2Cl4 isn't counted as decomposition. In ωB97M-V, under 0.1% of the formula units in 10 Pa are single NiCl2 at 100 °C, and 96.7% at 400 °C. The total lacks their reactions with each other, and the oligomers' own channels."]}}, "chd": {"fastest_at_400_°C": "chd → cyclo[CH2CHCHCHCHCH] + H", "doubts": ["A molecule with a ring or a multiple bond often falls apart fastest by a shift of hydrogen, a retro-ene step or its ring's opening, which the total lacks."], "log10 of a ceiling on the calculated channels' forward rate per second at 200, 300 and 400 °C": {"ωB97M-V": [-17.9, -11.9, -7.6], "PBE0-D3(BJ)": [-15.8, -10.2, -6.2], "r²SCAN-D4": [-14.8, -9.3, -5.4], "ωB97M(2)": [-18.4, -12.3, -7.9], "CCSD(T)": [-18.5, -12.3, -8.0]}}}}, "simulated_growth": {"about": "Simulated every 25 °C. Growth is the metal's atoms a nm² in the last cycle, and counts from 0.15. It's unlimited, as in chemical vapour deposition, if it's over 30 or if a dose of the precursor by itself still deposits over a quarter as much after 200 to 1,900 s of it, on the shared steps, which lack any traps or routes that this cycle's add. That deposit may then still be changing, by tenfold or more. What one reactant deposits otherwise is named at about that share, and etching is a net loss of the metal. Such rates assume an endless supply of gas. Self-limited growth needn't be saturated, since the cycle may clear the residues that stop a reactant by itself. A window is where growth is self-limited, the metal's share of the deposit is within 9 at.% of the film's, the precursor doesn't go on depositing with its residues, and no foreign solid is named. One is named only if it's favoured at the end of every dose (in unlimited growth, of the precursor's), among the elements and the incomplete set of compounds, nearly all binary, that were calculated. The face also has to hold over one atom a nm² of each of its foreign elements, even if only in whole ligands, so a solid may be favoured within a window too. Of several, the one that gains most for each of its atoms is named, though another may be more stable. All four functionals put every checked deposition from a halide, a carbonyl or RuO4 too far uphill, by about half of its enthalpy's mean size, so a lack of growth, or etching, may be false even where they agree.", "doubt": "For this halide the functionals may err downhill. rev-vdW-DF2's enthalpy of NiCl2(g) → Ni(s) + Cl2(g) at 25 °C is 0.29 eV, 63% under CCSD(T)'s 0.78 (which uses the metal's measured sublimation), and optB88-vdW's is near it. So their growth, above all by the precursor alone, may be false or begin too cold. In rev-vdW-DF2 NiCl2's dose is over 10,000 times its vapour pressure at 50 to 275 °C, so it would probably just condense there. The model doesn't let it, so any growth there may be false. Whether the film grows up to 400 °C in rev-vdW-DF2 is reversed if a metal atom can join or leave the film with one halogen, as at a kink.", "rev-vdW-DF2": {"outcomes": {"50 to 150 °C": "no growth of Ni", "175 to 200 °C": "self-limited growth", "225 to 300 °C": "self-limited growth, with solid C favoured", "325 to 650 °C": "unlimited growth, with solid C favoured"}, "°C": [100, 150, 200, 250, 300, 350, 400], "Ni in a cycle": [0, 0.1, 1.2, 1.2, 0.49, 0.23, 0.32], "Ni from the precursor alone": [0.02, 0, 0, 0, 0.053, 0.41], "at_150_°C_where_the_cycles_give_no_growth": {"left_on_each_nm2": {"Cl*": 8.1}, "most_limiting_step": "Cl* + H* → HCl*, in the dose and purge of chd. Its barrier on the bare face is 1.76 eV. Made ten times faster both ways, it raises the growth a few cycles later from 0.1 to 0.79, the most of 10 tried that pile up no residue. Over the last 20 of 200 more cycles the mean growth is 0.79 with that haste, and 0.1 without."}}, "r²SCAN+rVV10": {"outcomes": {"50 to 300 °C": "no growth of Ni, with solid NiCl2 favoured", "325 to 350 °C": "no growth of Ni", "375 to 425 °C": "self-limited growth, with solid C favoured", "450 to 525 °C": "no growth of Ni, with solid C favoured", "550 to 625 °C": "self-limited growth, with solid C favoured", "650 °C": "unlimited growth, with solid C favoured"}, "°C": [100, 150, 200, 250, 300, 350, 400], "Ni in a cycle": [0, 0, 0, 0, 0, 0.017, 0.64], "Ni from the precursor alone": [0.013, 0, 0, 0, 0, 0, 0], "at_350_°C_where_the_cycles_give_no_growth": {"left_on_each_nm2": {"Cl*": 8.8}, "most_limiting_step": "chd* → cyclo[CH2CHCHCHCHCH]* + H*, in the dose and purge of chd. Its barrier on the bare face is 0.11 eV. Made ten times faster both ways, it raises the growth a few cycles later from 0.017 to 1.8, the most of 8 tried that pile up no residue. Over the last 20 of 200 more cycles the mean growth is 1.8 with that haste, and 0.017 without."}}, "optB88-vdW": {"outcomes": {"50 to 175 °C": "no growth of Ni", "200 °C": "self-limited growth", "225 °C": "self-limited growth, with solid C favoured", "250 °C": "no growth of Ni, with solid NiCl2 favoured", "275 to 350 °C": "self-limited growth, with solid C favoured", "375 to 650 °C": "unlimited growth, with solid C favoured"}, "°C": [100, 150, 200, 250, 300, 350, 400], "Ni in a cycle": [0, 0, 1.1, 0, 2.2, 0.95, 0.43], "Ni from the precursor alone": [0.017, 0, 0, 0, 0.028, 0.22, 1.1], "at_175_°C_where_the_cycles_give_no_growth": {"left_on_each_nm2": {"Cl*": 8.0}, "most_limiting_step": "Cl* + H* → HCl*, in the dose and purge of chd. Its barrier on the bare face is 1.68 eV. Made ten times faster both ways, it raises the growth a few cycles later from 0.13 to 1.6, the most of 9 tried that pile up no residue. Over the last 20 of 200 more cycles the mean growth is 1.6 with that haste, and 0.13 without."}}, "RPBE": {"outcomes": {"50 to 275 °C": "no growth of Ni", "300 to 475 °C": "self-limited growth", "500 to 625 °C": "no growth of Ni", "650 °C": "unlimited growth"}, "°C": [100, 150, 200, 250, 300, 350, 400], "Ni in a cycle": [0, 0, 0, 0.045, 0.33, 1.7, 1.8], "Ni from the precursor alone": [0, 0, 0, 0, 0, 0, 0], "at_275_°C_where_the_cycles_give_no_growth": {"left_on_each_nm2": {"Cl*": 4.5}, "most_limiting_step": "chd* → cyclo[CH2CHCHCHCHCH]* + H*, in the dose and purge of chd. Its barrier on the bare face is 0.30 eV. Made ten times faster both ways, it raises the growth a few cycles later from 0.12 to 0.36, the most of 8 tried that pile up no residue. Over the last 20 of 200 more cycles the mean growth is 0.36 with that haste, and 0.12 without."}}, "rev-vdW-DF2, if every adsorbate crowds every other": {"50 to 150 °C": "no growth of Ni", "175 °C": "no growth of Ni, with solid NiCl2 favoured", "200 °C": "no growth of Ni", "225 °C": "no growth of Ni, with solid NiCl2 favoured", "250 °C": "no growth of Ni", "275 °C": "self-limited growth", "300 °C": "self-limited growth, with solid C favoured", "325 to 650 °C": "unlimited growth, with solid C favoured"}, "rev-vdW-DF2, if a metal atom can join or leave the film with one halogen, as at a kink": {"50 to 100 °C": "no growth of Ni", "125 to 200 °C": "no growth of Ni, with solid NiCl2 favoured", "225 °C": "no growth of Ni", "250 to 275 °C": "self-limited growth, with solid C favoured", "300 to 650 °C": "unlimited growth, with solid C favoured"}}, "one_simulated_cycle": {"about": "Cycle 100 of rev-vdW-DF2's simulation at 200 °C, on each nm². Only the largest amounts are given.", "doses": [{"dose": "NiCl2", "gases_given_off_less_taken_up": {"[NiCl2]2(g)": -0.46, "NiCl2(g)": -0.3}, "left_after_its_purge": {"Cl*": 8.2}}, {"dose": "chd", "gases_given_off_less_taken_up": {"chd(g)": -11000000, "C6H6(g)": 11000000, "H2(g)": 11000000, "cyclo[CH2CH2CH2CH2CHCH](g)": 5.2, "HCl(g)": 2.4}, "left_after_its_purge": {"Cl*": 5.8}}]}, "simulated_window_up_to_400_°C": {"rev-vdW-DF2": "175 to 200 °C", "r²SCAN+rVV10": "none", "optB88-vdW": "200 °C", "RPBE": "300 to 400 °C", "agreement": "The functionals disagree on whether there is one.", "rev-vdW-DF2, if every adsorbate crowds every other": "275 °C", "rev-vdW-DF2, if a metal atom can join or leave the film with one halogen, as at a kink": "none", "caveat": "Within rev-vdW-DF2's window, a long dose of the precursor by itself favours solid NiCl2. So it would condense at this pressure.", "self-limited growth, without the window's other conditions": {"rev-vdW-DF2": "175 to 300 °C", "r²SCAN+rVV10": "375 to 400 °C", "optB88-vdW": "200 to 225 and 275 to 350 °C", "RPBE": "300 to 400 °C"}}}